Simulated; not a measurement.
{"formula": "Bi", "space_group": "R-3m", "property": "the elastic constants, and the bulk, shear and Young's moduli", "method": {"name": "small strains, starting from the crystal as relaxed in rev-vdW-DF2", "program": "VASP 6.6.1", "run_in": "rev-vdW-DF2", "as_run": ["VASP strained the relaxed crystal, in rev-vdW-DF2."], "by_quantity": ["bulk modulus: rev-vdW-DF2, Hill's mean"], "in_general": "The cell is strained slightly along each independent direction, its atoms are relaxed, and the elastic constants are read from the stresses, in the ground state's own method and magnetic order. The moduli are Hill's means for a dense polycrystal at 0 K. They say how a perfect crystal gives at first, and nothing of when it yields or breaks. Our DFT code, VASP or ABINIT gives the forces and stresses, and our own scripts fit the constants to them. Outside our DFT code they also relax the atoms, and they correct VASP's stress for its cutoff."}, "notes": ["VASP strained the relaxed crystal, in rev-vdW-DF2."], "caution": "Some of these results are doubtful; see the notes after them.", "values": {"bulk_modulus_in_GPa": 34, "shear_modulus_in_GPa": 16, "Young's_modulus_in_GPa": 41}, "structure": {"cell": {"a": 4.571, "c": 11.877}, "sites": [["Bi", "6c", 0, 0, 0.235]], "relaxed_in": "rev-vdW-DF2", "starting_structure": "a measured one from the Crystallography Open Database"}, "notes_on_the_results": {"notes": ["Elastic constants in GPa (atoms relaxed under strains of about 1%, x along a and y in the plane of a and b): C₁₁ = 74.2, C₁₂ = 23.1, C₁₃ = 23.3, C₃₃ = 36.9, C₄₄ = 14.2, C₁₄ = −9.4.", "A polycrystal, by Hill's mean: bulk modulus 34.1 GPa, shear modulus 15.9 GPa, Young's modulus 41.3 GPa, Poisson's ratio 0.30. The crystal is so anisotropic that the mean is only a rough guide, since Reuss's and Voigt's bounds put the shear modulus between 13.3 and 18.5 GPa."]}, "run_times": {"this_calculation": ["The learned potential PET-OMat, finite-difference Hessian to precondition DFT's relaxation, 4 runs (2 atoms): 10 to 11 s each on 4 vCPUs (Intel Xeon), summing to 42 s.", "VASP, rev-vdW-DF2 relaxation in a fixed cell for the elastic constants, 4 runs (2 atoms, 18×18×18 k-mesh): from 6.0 min (2 steps) to 9.8 min (3 steps) on 16 vCPUs, summing to 33 min.", "Together these used 8.9 vCPU-hours."]}}